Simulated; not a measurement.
{"formula": "Cs4OI2", "space_group": "I4/mmm", "property": "band gap", "method": {"name": "HSE06, without phonons or spin–orbit coupling, but for the values that name the coupling", "program": "dft", "known_error": "In our tests on 150 semiconductors to which it gave 1 to 4 eV, HSE06 missed the measured gap by 0.3 eV on average, and was up to about 1 eV too narrow in ionic ones."}, "notes": ["The change that spin–orbit coupling makes to the gap is from HSE06 made self-consistent with it."], "structure": {"cell": {"a": 5.8, "c": 18.885}, "sites": [["Cs", "4c", 0, 0.5, 0], ["Cs", "4e", 0, 0, 0.1477], ["O", "2a", 0, 0, 0], ["I", "4e", 0, 0, 0.3572]], "relaxed_in": "r²SCAN+rVV10", "starting_structure": "a calculated one from the Open Quantum Materials Database"}, "values": {"band_gap_eV": 2.03, "gap_type": "direct", "valence_top_at": "Γ", "conduction_bottom_at": "Γ", "least_direct_gap_eV": 2.03, "band_gap_with_spin_orbit_eV": 2.02, "least_direct_gap_with_spin_orbit_eV": 2.02}, "ground_state": {"method": "r²SCAN+rVV10", "program": "dft", "energy_above_hull_meV_per_atom": 42, "band_gap_eV": 1.22, "band_gap_with_spin_orbit_eV": 1.21, "magnetic_order": "none"}, "run_times": {"this_property": ["HSE06 single point with band energies (7 atoms, 75 k-points, bands at 2 k-points): 23 s on 16 vCPUs (Intel Xeon).", "HSE06 single point (7 atoms, 16 k-points): 8 s on 16 vCPUs (Intel Xeon).", "HSE06+SOC single point (7 atoms, 16 k-points): 43 s on 16 vCPUs (Intel Xeon).", "Together these used 20 vCPU-minutes."]}}